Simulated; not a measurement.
{"formula": "Ag2V2O7", "space_group": "C2/m", "property": "lattice thermal conductivity", "of": {"temperature_K": 300}, "method": {"name": "harmonic phonons by finite displacements in r²SCAN", "program": "Our DFT code for the forces and phonopy 4.13 for the interpolation, with our own scripts for the force constants and sums", "known_error": "In our tests of r²SCAN, 11 of 136 crystals with a measured structure had an imaginary mode, and in 7 crystals whose lowest mode was at 20i to 73i cm⁻¹, VASP's lay within 9 cm⁻¹ of it."}, "notes": ["Wavevectors q are in the reciprocal axes of the conventional cell.", "The remaining notes are on the crystal's structure and ground state.", "r²SCAN can choose the wrong magnetic order, or give one to a crystal that really has none."], "caution": "Some of these results are doubtful; see the notes after them.", "values": {"conductivity_W_per_m_K": null}, "structure": {"cell": {"a": 7.785, "b": 8.852, "c": 4.986, "beta": 109.81}, "sites": [["Ag", "4g", 0, 0.3094, 0], ["V", "4i", 0.2008, 0, 0.4148], ["O", "2c", 0, 0, 0.5], ["O", "4i", 0.3827, 0, 0.7373], ["O", "8j", 0.2046, 0.1556, 0.2255]], "relaxed_in": "r²SCAN", "starting_structure": "a calculated one from the Alexandria database"}, "ground_state": {"method": "r²SCAN", "program": "our DFT code", "energy_above_hull_meV_per_atom": 59, "magnetic_order": "antiferromagnetic"}, "notes_on_the_results": {"notes": ["No conductivity was calculated, since the Boltzmann equation needs every phonon to be real.", "There are imaginary modes at 3 of the 6 wavevectors that were calculated. The lowest calculated mode is 38i cm⁻¹ at q = (1, 0, 1/2). It has 75% of its kinetic energy on O and 24% on V. O moves furthest. So the crystal would distort at 0 K, unless zero-point motion prevents it. Heat can make such a structure stable, which harmonic phonons can't show.", "The remaining notes are on the crystal's structure and ground state.", "Another structure of this formula, one built by analogy with a form of Cu₂V₂O₇, in space group C2/c, lies 6 meV per atom below the crystal.", "Without a U, the gap in r²SCAN of a compound with moments on an open d shell can be several times too narrow."]}, "run_times": {"this_property": ["Our DFT code, r²SCAN single point, 90 runs (spin-polarised): from 25 s (11 atoms, 360 k-points) to 3.6 min (22 atoms, 180 k-points) on 16 vCPUs, summing to 99 min.", "Our DFT code, PBEsol+U single point, 4 runs (11 atoms, spin-polarised): from 7 s (36 k-points, light settings) to 14 s (60 k-points) on 4 vCPUs (AMD EPYC), summing to 40 s.", "Our DFT code, PBEsol+U single point, 2 runs (11 atoms, 288 k-points, spin-polarised): 15 to 17 s each on 16 vCPUs (AMD EPYC).", "Our DFT code, PBEsol+U search for the lowest filling of the orbitals, 2 runs (11 atoms, 18 k-points, spin-polarised, light settings): 7 to 8 s each on 4 vCPUs (AMD EPYC).", "Our DFT code, PBEsol+U relaxation (11 atoms, 120 k-points, spin-polarised, 7 steps): 16 s on 16 vCPUs (AMD EPYC).", "Our DFT code, PBEsol+U single point with band energies, 3 runs (11 atoms, 288 k-points, spin-polarised): from 15 s (bands at 11 k-points) to 29 s (bands at 220 k-points) on 16 vCPUs (AMD EPYC), summing to 63 s.", "Our DFT code, PBEsol+U DFPT permittivity and Born charges with their ground state (11 atoms, 288 k-points, further k-points of its own for the field's response, spin-polarised): 1.9 min on 16 vCPUs (AMD EPYC).", "phonopy, phonon spectrum and thermal properties from given force constants (11 atoms): 4 s on 4 vCPUs (AMD EPYC).", "phonopy, phonon density of states from given force constants (11 atoms): 3 s on 4 vCPUs (AMD EPYC).", "Together these used 27 vCPU-hours."]}}